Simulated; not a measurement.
{"title": "Selective deposition: binding and first reactions of Mo(cht)(CO)₃ [tricarbonyl(cycloheptatriene)molybdenum] on bare Cu(111)", "notation": "A star marks what is bound to the surface. cht is cycloheptatriene and CO is carbonyl.", "series": [{"series": "Selective deposition: Mo(cht)(CO)₃ [tricarbonyl(cycloheptatriene)molybdenum] on each surface", "what_changes": "the surface"}, {"series": "Selective deposition: each precursor on bare Cu(111)", "what_changes": "the precursor"}], "method": {"slab": "The slab was cut from the bulk crystal, with 4 atomic layers. The lowest 2 are held at the bulk's places. For this record DFT relaxed all but the 32 held atoms of the slab's 64 (Cu₆₄), in a periodic cell of 10.07 by 10.07 Å at 120° (0.88 nm²) that is 27.5 Å high.", "dft": "Plane-wave PAW DFT, with a cutoff of 540 eV (around which the plane waves fade out), a 4×4 mesh of k-points shifted from Γ by 0.5 and 0.5 of a step, Gaussian smearing of 0.2 eV and a dipole correction. Each gas is one molecule in a box, at the same cutoff. Structures were converged on r²SCAN+rVV10's own forces, to 0.03 eV/Å unless a doubt says otherwise, by our optimiser, in which a learned potential only chooses the next point. Each energy is then a single point with a search for lower electronic states, magnetic ones included. The values in optB88-vdW, rev-vdW-DF2 and RPBE are such single points on r²SCAN+rVV10's structures, and not those methods' own minima or saddles. RPBE has no dispersion term, so can put a state that dispersion binds, as it does a large adsorbed molecule, far too high.", "search_for_poses": "Poses of the whole molecule were proposed by the learned potential PET-MAD-S 1.6.0 and another learned potential, from 240 starts and by brief heating. DFT relaxed 7 of the lowest. The bound state is the lowest that stayed whole, of those and of the reactions' own starts, and a lower one may exist.", "search_for_reactions": "The sorts of reaction were chosen by rule, from the molecule's groups and the face's sites. Each was searched with the potential PET-MAD (PET-MAD-S 1.6, learned from r²SCAN without spin), with D3(BJ) added, from many docked starts at a few sites of each kind and from the lowest poses, by climbing from half-made bonds and by driving them. DFT followed the likeliest paths of the likeliest sorts, going by their tops and by how firmly their products are held. A product is its own path's, and a lower one may lie at another site. A saddle has a negative curvature in DFT, and was followed down on both sides. No barrier was searched for between the gas, the bound state and a path's own start. A lower path, or another reaction altogether, may exist.", "warnings": "The optimiser's points go through the program's interface for dynamics, which can warn of a trajectory's energy whenever the search jumps to an unrelated structure. A real change of electronic state at a given structure shows against its single point, and is then listed as a doubt.", "states": "All of these are r²SCAN+rVV10's, unless a key names another method. An atom's number is its place in the cell, and a bonded neighbour is any atom within about 1.3 times the sum of the covalent radii, which at a saddle can be a mere contact. Energies count from the surface before the step, with any arriving gas far away. An imaginary wavenumber is from DFT's curvature along a direction that the optimiser's model gave, so its size is a lower limit. Where a molecule has no bound empty level, its LUMO is a state of its box. A d band's centre is taken from 10 eV below the Fermi level to 5 eV above. The dipole is the whole cell's, and is positive where its positive end is on top. Lists of vibrations hold the other atoms still, and so can give a smaller imaginary one. Positions are those of the molecule and the atoms that hold it, with the vacuum along +z."}, "known_errors": ["This method's transition states missed our check against measurements: r²SCAN+rVV10 put 18 of 19, mostly of small molecules on silicon and metals, lower against the gas than experiments do, and was off by 0.38 eV on average (76% of their mean size, or 3.7 decades in a rate at 250 °C), and rev-vdW-DF2 by 0.30 eV (59%). A second check judged r²SCAN+rVV10's mean errors by pass marks that we fixed beforehand. Its measurements are mostly of small molecules, and its desorptions mostly of weakly bound ones, near 200 K. The 55 free-energy barriers to desorption from metals were 22% off, mostly too high, which passes, but is no better than guessing one value for all (rev-vdW-DF2 was 30% off, mostly too low, and misses). Without Au and Ag r²SCAN+rVV10's error is 32%, which would miss. The 31 on bare oxides and graphite were 18% off, which passes (rev-vdW-DF2 was 29% off, and misses). The 20 prefactors of desorption were 1.5 decades off, mostly too high, which only just passes, but is no better than guessing one value for all. The 16 free-energy barriers to a first reaction on metals were 26% off, mostly too low, which misses (rev-vdW-DF2 was 26% off, mostly too low, and misses). The 14 free-energy barriers to a layer's decomposition on metals were 51% off, mostly too high, which misses, and is no better than guessing one value for all (rev-vdW-DF2 was 50% off, and misses). The worst was four times too high, in a perfect layer that left its fragments no free site, and 3 more layers gave no value. The 10 chances that a precursor reacts at a collision were 4.2 decades off, too high in 8, which misses, and is no better than guessing one value for all (rev-vdW-DF2 was 4.0 decades off, too high in 8, and misses). About half of those references are our estimates from the dose that saturates a face, whereas the calculation is for its best site. The 12 chances that H₂ or CH₄ reacts at a collision with a metal were 1.6 decades off, too high in 12, which passes (rev-vdW-DF2 was 1.0 decades off, too high in 10, and passes). The 43 full layers' densities were 27% off, which misses. On metals the outcome was right for 42 of 43 molecules that react on heating, and 18 of 27 that leave whole, which misses. Another 5 of its slowest cases hadn't ended. No rate was checked for a precursor of Mo, Ru or Hf, on a native oxide, or for any precursor on a layer.", "In r²SCAN+rVV10, 39 bound states moved by 0.02 eV on average (1% of the binding), and by 0.2 eV at most. The tops of 34 fastest reactions moved by 0.11 eV (11% of the barrier): four were lower by 0.1 to 0.5 eV, and three were higher, the worst by 0.8 and 1.2 eV. Once a slower reaction's top fell by 0.5 eV, which made it the fastest. Both searches share their potentials and their rules for sites, so they can miss the same path.", "Outside the rates, energies are electronic ones, extrapolated to no smearing, with no zero-point, thermal or entropy terms and no spin–orbit coupling. They hold for this slab and coverage, and the slab's size wasn't varied for this case.", "The face is one ideal slab, without steps, defects or impurities other than any that its description names, and it carries one such molecule in each cell.", "These are calculated steps on ideal slabs, and no forecast of whether or where a film grows, even where the methods agree. A rule that we built on such steps called 22 of 50 published cases of selective deposition rightly (44%), where always saying “no selectivity” gets 25."], "doubts": ["Some of these results are doubtful; see the notes after them."], "binding": {"value": {"quantity": "adsorption energy, which is negative where it binds. With its sign turned it's the barrier to desorption, if none lies in the way of adsorption", "eV": {"r²SCAN+rVV10": -1.42, "optB88-vdW": -0.86, "rev-vdW-DF2": -0.82, "RPBE": 1.46}, "agreement": "The slab's 3 methods with dispersion agree on the sign, and span 0.60 eV, or 42% of r²SCAN+rVV10's value. RPBE, without dispersion, has the opposite sign to r²SCAN+rVV10."}, "relaxed_poses_above_the_lowest_in_r²SCAN+rVV10_eV": "0.00, 0.03, 0.11, 0.41, 0.41, 0.58, 0.61. These are the relaxations' own energies, before any search for a lower magnetic state.", "held_by": "3 bonds between its C and the face's Cu and 3 bonds between its Mo and the face's Cu", "shortest_distances_Å": {"its C to the face's Cu": 2.12, "its Mo to the face's Cu": 2.75}, "its_most_stretched_bond": "Mo–C, by 56%", "states": {"the surface alone": {"bonded_neighbours_Å": {"Cu49": "9 Cu at 2.50 to 2.52", "Cu53": "9 Cu at 2.50 to 2.52"}, "bader_charges_e": {"Cu49": -0.03, "Cu53": -0.03}, "work_function_eV": 4.93, "d_band_centres_from_the_fermi_level_eV": {"Cu49": -2.64, "Cu53": -2.64}, "dipole_e_Å": 0.0}, "the free molecule": {"bonded_neighbours_Å": {"Mo65": "9 C at 1.97 to 2.45", "C85": "O86 1.15, Mo65 1.98"}, "bader_charges_e": {"Mo65": 1.34, "C85": 0.86}, "homo_lumo_gap_eV": {"r²SCAN+rVV10": 2.43}}, "the bound molecule": {"bonded_neighbours_Å": {"Cu49": "C85 2.12, 9 Cu at 2.50 to 2.59, Mo65 2.85", "Cu53": "C83 2.12, 9 Cu at 2.50 to 2.58, Mo65 2.75", "Mo65": "C81 1.94, C85 2.03, C83 2.04, C69 2.27, C68 2.27, C67 2.41, C70 2.49, Cu53 2.75, Cu54 2.76, Cu49 2.85", "C85": "O86 1.18, Mo65 2.03, Cu49 2.12"}, "bader_charges_e": {"Cu49": 0.07, "Cu53": 0.03, "Mo65": 1.29, "C85": 0.71, "sum over the atoms from the gas": -0.42}, "work_function_eV": 4.18, "dipole_e_Å": 0.37}}, "vibrations": {"method": "r²SCAN+rVV10, harmonic, with imaginary wavenumbers written as negative", "moving_atoms": "C10H8MoO3", "zero_point_energy_less_the_reactants_eV": -0.09, "wavenumbers_per_cm": [3156, 3141, 3108, 3105, 3082, 3024, 2943, 2815, 1999, 1818, 1784, 1581, 1487, 1463, 1435, 1419, 1408, 1367, 1336, 1236, 1212, 1198, 1164, 1099, 995, 985, 942, 926, 910, 896, 886, 861, 816, 800, 783, 728, 624, 566, 547, 525, 497, 471, 462, 453, 429, 426, 412, 392, 370, 367, 294, 258, 210, 190, 156, 151, 133, 103, 98, 91, 83, 60, 47, 37, 35, 28]}, "positions_Å": "Cu49 0.00 5.83 12.26; Cu53 2.53 5.80 12.23; Cu59 2.50 10.17 12.31; Mo65 1.42 6.76 14.55; C66 0.63 10.12 15.02; C67 0.37 8.71 15.49; C68 1.18 8.02 16.43; C69 2.56 7.82 16.20; C70 3.25 8.37 15.08; C71 3.11 9.74 14.60; C72 1.99 10.53 14.57; H73 -0.12 10.40 14.26; H74 0.38 10.78 15.86; H75 -0.70 8.56 15.65; H76 0.73 7.52 17.27; H77 3.11 7.18 16.88; H78 4.25 7.98 14.94; H79 4.06 10.23 14.39; H80 2.14 11.60 14.45; C81 1.12 5.34 15.84; O82 0.96 4.48 16.59; C83 2.95 5.44 14.28; O84 3.82 4.75 14.64; C85 -0.50 6.17 14.29; O86 -1.60 5.93 14.64"}, "reactions": [{"sort": "scission of one of its C–H bonds", "equation": "Mo(cht)(CO)₃ → C₁₀H₇MoO₃* + H*, by C–H scission", "reacting_bonds": {"where_the_path's_search_began": "at a C bonded to two C and two H, over one Cu atom", "bonds_to_break": ["C66–H73"], "pairs_that_the_search_drew_together": ["H73–Cu55", "C66–Cu55"]}, "outcome": "One saddle was found on the path.", "doubts": ["Some of these results are doubtful; see the notes after them."], "values": [{"quantity": "barrier, from the bound molecule to the highest saddle", "eV": {"r²SCAN+rVV10": 0.68, "optB88-vdW": 0.83, "rev-vdW-DF2": 0.76, "RPBE": 0.9}, "agreement": "The slab's 3 methods with dispersion span 0.15 eV, or 22% of r²SCAN+rVV10's value."}, {"quantity": "energy of the highest saddle, from the reactants apart", "eV": {"r²SCAN+rVV10": -0.74, "optB88-vdW": -0.03, "rev-vdW-DF2": -0.06, "RPBE": 2.36}, "agreement": "The slab's 3 methods with dispersion agree on the sign, and span 0.71 eV, or 96% of r²SCAN+rVV10's value. RPBE, without dispersion, has the opposite sign to r²SCAN+rVV10."}, {"quantity": "reaction energy with all the products on the surface, from the reactants apart", "eV": {"r²SCAN+rVV10": -1.43, "optB88-vdW": -0.57, "rev-vdW-DF2": -0.63, "RPBE": 1.88}, "agreement": "The slab's 3 methods with dispersion agree on the sign, and span 0.86 eV, or 60% of r²SCAN+rVV10's value. RPBE, without dispersion, has the opposite sign to r²SCAN+rVV10."}], "states": [{"state": "the path's start", "is": "a minimum", "energy_eV": -1.42, "lengths_Å": {"C66–H73": 1.11, "H73–Cu55": 2.17, "C66–Cu55": 3.0}, "bonded_neighbours_Å": {"Cu55": "9 Cu at 2.47 to 2.55", "C66": "H74 1.10, H73 1.11, C72 1.49, C67 1.51", "H73": "C66 1.11"}, "bader_charges_e": {"Cu55": 0.01, "C66": 0.06, "H73": 0.0, "sum over the atoms from the gas": -0.42}, "work_function_eV": 4.18, "dipole_e_Å": 0.37, "other_bonds_since_the_reactants": "Cu49–Mo65, Cu49–C85, Cu53–Mo65, Cu53–C83, Cu54–Mo65 and Cu59–C72 formed, and Mo65–C71 and Mo65–C72 parted"}, {"state": "the saddle", "is": "a saddle", "energy_eV": -0.74, "lengths_Å": {"C66–H73": 1.56, "H73–Cu55": 1.72, "C66–Cu55": 2.42}, "imaginary_wavenumber_per_cm": 980, "bonded_neighbours_Å": {"Cu55": "H73 1.72, C72 2.31, 9 Cu at 2.52 to 2.60", "C66": "H74 1.09, C72 1.43, C67 1.48", "H73": "Cu55 1.72"}, "bader_charges_e": {"Cu55": 0.17, "C66": -0.06, "H73": -0.14, "sum over the atoms from the gas": -0.63}, "work_function_eV": 4.2, "dipole_e_Å": 0.37, "other_bonds_since_the_reactants": "Cu49–Mo65, Cu49–C85, Cu53–Mo65, Cu53–C83, Cu54–Mo65, Cu55–C72 and Cu59–C71 formed, and Mo65–C71 and Mo65–C72 parted"}, {"state": "the path's end", "is": "a minimum", "energy_eV": -1.43, "lengths_Å": {"C66–H73": 3.48, "H73–Cu55": 1.74, "C66–Cu55": 3.01}, "bonded_neighbours_Å": {"Cu55": "H73 1.74, 9 Cu at 2.48 to 2.55", "C66": "H74 1.09, C72 1.40, C67 1.45", "H73": "Cu51 1.71, Cu50 1.73, Cu55 1.74"}, "bader_charges_e": {"Cu55": 0.11, "C66": -0.08, "H73": -0.31, "sum over the atoms from the gas": -0.9}, "work_function_eV": 4.33, "dipole_e_Å": 0.31, "other_bonds_since_the_reactants": "Cu49–Mo65, Cu49–C85, Cu50–H73, Cu51–H73, Cu53–Mo65, Cu53–C83, Cu54–Mo65, Cu59–C72 and 1 more formed, and Mo65–C70, Mo65–C71 and Mo65–C72 parted"}], "vibrations_at_its_top": {"method": "r²SCAN+rVV10, harmonic, with imaginary wavenumbers written as negative", "moving_atoms": "C10H8MoO3", "zero_point_energy_less_the_reactants_eV": -0.28, "wavenumbers_per_cm": [3162, 3149, 3122, 3116, 3078, 3066, 3023, 2007, 1834, 1720, 1501, 1489, 1453, 1442, 1424, 1375, 1349, 1249, 1237, 1221, 1160, 1134, 1020, 979, 968, 936, 916, 895, 879, 844, 820, 801, 793, 724, 687, 596, 575, 566, 523, 521, 516, 478, 466, 446, 426, 413, 409, 398, 380, 356, 254, 196, 169, 150, 145, 140, 113, 98, 90, 85, 67, 55, 44, 37, 29, -988]}, "positions_Å": {"the saddle": "Cu49 5.02 -2.89 12.21; Cu53 7.56 -2.90 12.26; Cu55 5.03 1.48 12.26; Cu59 7.55 1.44 12.22; Mo65 6.17 -2.14 14.57; C66 4.67 1.04 14.62; C67 4.62 -0.32 15.21; C68 5.50 -0.74 16.24; C69 6.92 -0.63 16.14; C70 7.61 0.07 15.12; C71 7.18 1.26 14.47; C72 5.87 1.78 14.39; H73 3.86 0.78 13.31; H74 3.84 1.67 14.94; H75 3.60 -0.68 15.32; H76 5.10 -1.25 17.10; H77 7.52 -1.09 16.91; H78 8.68 -0.10 15.08; H79 7.99 1.98 14.30; H80 5.78 2.86 14.34; C81 6.16 -3.39 16.06; O82 6.16 -4.17 16.90; C83 7.92 -3.11 14.42; O84 8.92 -3.63 14.75; C85 4.74 -3.48 14.21; O86 3.92 -4.31 14.44", "the path's end": "Cu49 5.06 -2.88 12.27; Cu50 3.76 -0.69 12.17; Cu51 2.50 1.44 12.15; Cu53 7.59 -2.94 12.15; Cu55 5.01 1.46 12.16; Cu59 7.50 1.49 12.27; Cu63 10.05 1.42 12.15; Mo65 6.74 -2.01 14.46; C66 6.79 1.52 14.58; C67 6.25 0.35 15.23; C68 7.00 -0.49 16.10; C69 8.30 -0.97 15.80; C70 9.16 -0.49 14.77; C71 9.20 0.84 14.24; C72 8.14 1.80 14.31; H73 3.73 0.76 13.12; H74 6.12 2.37 14.56; H75 5.20 0.44 15.47; H76 6.54 -0.80 17.03; H77 8.75 -1.67 16.51; H78 10.09 -1.04 14.69; H79 10.22 1.26 14.19; H80 8.42 2.85 14.26; C81 6.31 -3.12 16.00; O82 6.06 -3.82 16.88; C83 7.83 -3.64 14.20; O84 8.49 -4.60 14.44; C85 4.77 -2.41 14.36; O86 3.68 -2.59 14.76"}, "notes_on_the_results": {"doubts": ["In the saddle the molecule comes within 2.6 Å of its periodic image, so the values are those of a crowded layer."]}}, {"sort": "scission of its Mo–CO bond", "equation": "Mo(cht)(CO)₃ → Mo(cht)(CO)₂* + CO*", "reacting_bonds": {"where_the_path's_search_began": "with the molecule's Mo brought to a Cu atom bonded to nine Cu, and its C to a Cu atom bonded to nine Cu", "bonds_to_break": ["Mo65–C83"], "pairs_that_the_search_drew_together": ["Mo65–Cu49", "C83–Cu53"]}, "outcome": "One saddle was found on the path. The product has a lower form, which a learned potential found and DFT relaxed, and the way to it wasn't calculated. The reaction energy is that form's.", "values": [{"quantity": "barrier, from the bound molecule to the highest saddle", "eV": {"r²SCAN+rVV10": 0.3, "optB88-vdW": 0.39, "rev-vdW-DF2": 0.38, "RPBE": 0.45}, "agreement": "The slab's 3 methods with dispersion span 0.09 eV, or 30% of r²SCAN+rVV10's value."}, {"quantity": "energy of the highest saddle, from the reactants apart", "eV": {"r²SCAN+rVV10": -1.12, "optB88-vdW": -0.47, "rev-vdW-DF2": -0.44, "RPBE": 1.91}, "agreement": "The slab's 3 methods with dispersion agree on the sign, and span 0.68 eV, or 61% of r²SCAN+rVV10's value. RPBE, without dispersion, has the opposite sign to r²SCAN+rVV10."}, {"quantity": "reaction energy with all the products on the surface, from the reactants apart", "eV": {"r²SCAN+rVV10": -2.0, "optB88-vdW": -1.4, "rev-vdW-DF2": -1.35, "RPBE": 0.84}, "agreement": "The slab's 3 methods with dispersion agree on the sign, and span 0.65 eV, or 32% of r²SCAN+rVV10's value. RPBE, without dispersion, has the opposite sign to r²SCAN+rVV10."}], "states": [{"state": "the saddle", "is": "a saddle", "energy_eV": -1.12, "lengths_Å": {"Mo65–C83": 2.66, "Mo65–Cu49": 2.67, "C83–Cu53": 1.89}, "imaginary_wavenumber_per_cm": 156, "bonded_neighbours_Å": {"Cu49": "C85 2.22, 9 Cu at 2.50 to 2.65, Mo65 2.67", "Cu53": "C83 1.89, 9 Cu at 2.51 to 2.64, Mo65 3.12", "Mo65": "C81 1.95, C85 1.95, C68 2.26, C69 2.29, C67 2.31, C70 2.49, C83 2.66, Cu54 2.59, Cu49 2.67, Cu50 2.93, Cu53 3.12", "C83": "O84 1.16, Cu53 1.89, Mo65 2.66"}, "bader_charges_e": {"Cu49": 0.01, "Cu53": 0.14, "Mo65": 1.23, "C83": 0.82, "sum over the atoms from the gas": -0.5}, "work_function_eV": 4.15, "dipole_e_Å": 0.39, "other_bonds_since_the_reactants": "Cu49–C85, Cu50–Mo65, Cu54–Mo65, Cu55–C72 and Cu61–O86 formed, and Mo65–C71 and Mo65–C72 parted"}, {"state": "the settled product", "bonded_neighbours_Å": {"Cu49": "C81 2.33, 9 Cu at 2.50 to 2.61, Mo65 2.66", "Cu53": "C83 2.03, 9 Cu at 2.50 to 2.58", "Mo65": "8 C at 1.95 to 2.64, Cu50 2.64, Cu49 2.66, Cu61 2.83", "C83": "O84 1.17, Cu56 2.00, Cu53 2.03, Cu57 2.03"}, "bader_charges_e": {"Cu49": -0.01, "Cu53": 0.11, "Mo65": 1.19, "C83": 0.72}, "work_function_eV": 3.86, "dipole_e_Å": 0.52}]}], "other_sorts_that_were_searched": [{"sort": "scission of its Mo–cht bond", "equation": "Mo(cht)(CO)₃ → Mo(CO)₃* + cht*", "outcome": "In DFT its product fell back, with no barrier."}], "rates": {"about": "Rates are by transition-state theory, from each named method's energies on r²SCAN+rVV10's structures, with a value for each temperature. The spread is the range of the methods' logarithms. rev-vdW-DF2 and optB88-vdW are close kin, so their agreement shows little. Gases are ideal, with their translation, rigid rotation, symmetry number and spin. Calculated vibrations are r²SCAN+rVV10's harmonic ones, of the whole molecule and of the surface's light atoms that it engages. A small imaginary one counts as real, and any under 50 cm⁻¹ is raised to that. Every site is taken to cover 0.2 nm², to match the calculated one, to ignore its neighbours and to trap each molecule that strikes it while it's empty. Desorption follows from that by detailed balance. “At once” marks a constant over kT/h, about 10¹³ s⁻¹, where this theory fails and no spread is given. A reaction's rate is how fast an unreacted site is converted for good, if that were its only reaction. A product can fall back until its by-product leaves, or until a further step uses it up, which is assumed to take a second. Only the time that a site spends unreacted is counted, so a rate can exceed that step's. An H atom that splits off an arriving molecule on a metal is assumed not to return. The rate includes the wait for a molecule, so it can't exceed the collisions, and methods that all reach that limit may still differ on the barrier. Tunnelling, other conformers and a weakly bound molecule's free gliding are left out, so the spread isn't the whole error. These are single steps on an ideal face, and not rates of growth.", "celsius": [150, 250, 350, 450], "gas_pressure_Pa": 10, "log10_collisions_with_a_site_per_second": [4.2, 4.1, 4.1, 4.1], "the_whole_molecule": {"vibrations": "calculated", "entropy_of_adsorption_J_per_mol_K_at_250_C_and_1_bar": -201, "desorption": {"log10_prefactor_per_second_at_250_C": 18.4, "arrhenius_activation_energy_eV_at_250_C": {"r²SCAN+rVV10": 1.41, "rev-vdW-DF2": 0.8, "optB88-vdW": 0.85}, "log10_rate_constant_per_second": {"r²SCAN+rVV10": [1.6, 4.9, 7.0, 8.5], "rev-vdW-DF2": [8.8, 10.7, 11.9, 12.8], "optB88-vdW": [8.3, 10.3, 11.6, 12.5], "spread": [7.2, 5.8, 4.9, 4.3]}}, "log10_share_of_sites_taken_if_it_did_not_react": {"r²SCAN+rVV10": [0.0, -0.8, -2.9, -4.5], "rev-vdW-DF2": [-4.6, -6.5, -7.8, -8.7], "optB88-vdW": [-4.1, -6.1, -7.4, -8.4], "spread": [4.6, 5.7, 4.9, 4.2]}}, "reactions": [{"equation": "Mo(cht)(CO)₃ → C₁₀H₇MoO₃* + H*, by C–H scission", "note": "By r²SCAN+rVV10 at 150 °C its H could return within a second, so its rate holds only if that H is carried off.", "vibrations": "calculated", "over_its_transition_state_from_the_bound_molecule": {"log10_prefactor_per_second_at_250_C": 13.4, "arrhenius_activation_energy_eV_at_250_C": {"r²SCAN+rVV10": 0.53, "rev-vdW-DF2": 0.61, "optB88-vdW": 0.69}, "log10_rate_constant_per_second": {"r²SCAN+rVV10": [7.1, 8.2, 9.1, 9.7], "rev-vdW-DF2": [6.1, 7.5, 8.4, 9.1], "optB88-vdW": [5.2, 6.7, 7.8, 8.6], "spread": [1.9, 1.5, 1.3, 1.1]}}, "log10_reverse_rate_constant_per_second": {"r²SCAN+rVV10": [4.9, 6.4, 7.5, 8.3], "rev-vdW-DF2": [6.3, 7.6, 8.5, 9.1], "optB88-vdW": [6.6, 7.8, 8.6, 9.2], "spread": [1.7, 1.4, 1.1, 0.9]}, "log10_chance_that_a_colliding_molecule_reacts_before_it_leaves": {"r²SCAN+rVV10": [0.0, 0.0, 0.0, 0.0], "rev-vdW-DF2": [-2.7, -3.2, -3.5, -3.6], "optB88-vdW": [-3.1, -3.5, -3.7, -3.9], "spread": [3.1, 3.5, 3.7, 3.9]}}, {"equation": "Mo(cht)(CO)₃ → Mo(cht)(CO)₂* + CO*", "note": "By r²SCAN+rVV10 at 350 °C its product mostly falls back, so its rate rests on the assumed further step, and would be higher if that is quicker, as when its parts move apart on the metal or one of them desorbs.", "vibrations": "calculated", "over_its_transition_state_from_the_bound_molecule": {"log10_prefactor_per_second_at_250_C": 12.7, "log10_rate_constant_per_second": {"r²SCAN+rVV10": [9.0, 9.7, 10.2, 10.6], "rev-vdW-DF2": [8.1, 8.9, 9.5, 10.0], "optB88-vdW": [7.9, 8.9, 9.5, 9.9], "spread": [1.1, 0.8, 0.7, 0.7]}}}]}, "notes_on_the_results": {"doubts": ["The bound molecule has a bond far longer than in the gas (Mo–C, by 56%), so it's only loosely called whole. Its binding, and the barriers that count from it, are those of a molecule that has already opened or partly come apart."]}, "run_times": ["placing of the adsorbate's starts, by geometry alone: 5 s on 4 vCPUs (Intel Xeon).", "relaxations with a learned potential, and not DFT, 2 runs (86 atoms): 2 to 40 s each on one shared H100.", "anneals by molecular dynamics, and relaxations with a learned potential, and not DFT, 3 runs (86 atoms): 34 to 71 s each on one shared H100.", "search for poses with the learned potential PET-MAD-S 1.6.0 and D3 (86 atoms): 1,386 s on 16 vCPUs (AMD EPYC).", "r²SCAN+rVV10 relaxation, with the learned potential PET-MAD choosing the steps, 10 runs (64 to 86 atoms): 85 to 861 s each on 16 vCPUs (AMD EPYC).", "r²SCAN+rVV10 single point, with a search for lower electronic states, 12 runs (64 to 86 atoms): 797 to 2,146 s each on 16 vCPUs (AMD EPYC, Intel Xeon).", "r²SCAN+rVV10 relaxation of a molecule in the DFT code, with the learned potential PET-MAD choosing the steps (22 atoms): 38 s on 16 vCPUs (AMD EPYC).", "r²SCAN+rVV10 single point of a molecule in the DFT code, with a search for lower electronic states (22 atoms): 77 s on 16 vCPUs (AMD EPYC).", "search for the step's paths with the learned potential PET-MAD and D3(BJ), 3 runs (86 atoms): 921 to 5,171 s each on 32 vCPUs (AMD EPYC).", "r²SCAN+rVV10 search for saddles and their ends in the DFT code, with the learned potential PET-MAD choosing the steps, 3 runs (86 atoms): 2,547 to 17,356 s each on 32 vCPUs (AMD EPYC, Intel Xeon).", "r²SCAN+rVV10 search for saddles and their ends in the DFT code, with the learned potential PET-MAD choosing the steps, 6 runs (86 atoms): 5,721 to 24,497 s each on 16 vCPUs (AMD EPYC, Intel Xeon).", "rev-vdW-DF2 single point, with a search for lower electronic states, 2 runs (64 to 86 atoms): 259 to 1,222 s each on 16 vCPUs (AMD EPYC, Intel Xeon).", "optB88-vdW single point, with a search for lower electronic states, 2 runs (64 to 86 atoms): 250 to 1,506 s each on 16 vCPUs (AMD EPYC, Intel Xeon).", "RPBE single point, with a search for lower electronic states, 2 runs (64 to 86 atoms): 344 to 1,016 s each on 16 vCPUs (AMD EPYC, Intel Xeon).", "rev-vdW-DF2 single point of a molecule in the DFT code, with a search for lower electronic states (22 atoms): 23 s on 16 vCPUs (AMD EPYC).", "optB88-vdW single point of a molecule in the DFT code, with a search for lower electronic states (22 atoms): 21 s on 16 vCPUs (AMD EPYC).", "RPBE single point of a molecule in the DFT code, with a search for lower electronic states (22 atoms): 19 s on 16 vCPUs (AMD EPYC).", "a run of the DFT code that needed more memory, 9 runs (86 atoms): 352 to 3,209 s each on 16 vCPUs (AMD EPYC, Intel Xeon).", "rev-vdW-DF2 single points on 3 structures in the DFT code, with a search for lower electronic states, 2 runs (86 atoms): 1,088 to 1,332 s each on 32 vCPUs (AMD EPYC, Intel Xeon).", "optB88-vdW single points on 3 structures in the DFT code, with a search for lower electronic states, 2 runs (86 atoms): 826 to 2,643 s each on 32 vCPUs (AMD EPYC, Intel Xeon).", "RPBE single points on 3 structures in the DFT code, with a search for lower electronic states, 2 runs (86 atoms): 1,865 to 3,272 s each on 32 vCPUs (Intel Xeon).", "r²SCAN+rVV10 force constants by finite differences in the DFT code, 26 runs (22 to 86 atoms): 824 to 9,197 s each on 16 vCPUs (AMD EPYC, Intel Xeon).", "rev-vdW-DF2 single point, with a search for lower electronic states (86 atoms): 1,197 s on 32 vCPUs (Intel Xeon).", "optB88-vdW single point, with a search for lower electronic states (86 atoms): 399 s on 32 vCPUs (AMD EPYC).", "RPBE single point, with a search for lower electronic states (86 atoms): 437 s on 32 vCPUs (Intel Xeon)."]}